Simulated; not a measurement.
{"formula": "WO3", "space_group": "P2_1/c", "property": "the band gap in LAK, TASK, mTASK or HLE17, semilocal stand-ins for a hybrid", "method": {"name": "a meta-GGA made for gaps, starting from the crystal as relaxed in r²SCAN", "program": "VASP 6.6.1", "settings": {"functional": "HLE17"}, "run_in": "HLE17", "in_general": "Each meta-GGA is self-consistent on the ground state's structure and magnetic order, without spin–orbit coupling. Against measured gaps, our mean signed errors for s–p semiconductors and for insulators over 4.5 eV were: TASK +0.1 and −0.5 eV, mTASK +0.4 and +0.5, LAK −0.2 and −2.4, HLE17 −0.3 and −1.7, and r²SCAN −0.6 and −2.5. All were low for oxides with empty d shells, and TASK averaged −0.7 in oxides and fluorides. VASP gives the levels, and our own scripts find the band edges. Any check in GPAW calls Libxc through a wrapper of our own for LAK and HLE17, and makes some of its PAW files afresh.", "caveats": ["HLE17's authors scaled its exchange and correlation empirically, partly to match semiconductors' measured band gaps, and this crystal may have been among those used."]}, "structure": {"cell": {"a": 7.341, "b": 7.554, "c": 10.603, "beta": 133.12}, "sites": [["W", "4e", 0.0331, 0.0301, 0.2807], ["W", "4e", 0.4688, 0.5255, 0.7168], ["O", "4e", 0.0229, 0.2406, 0.7353], ["O", "4e", 0.2134, 0.0106, 0.9951], ["O", "4e", 0.2238, 0.0355, 0.5055], ["O", "4e", 0.2787, 0.5339, 0.2787], ["O", "4e", 0.2801, 0.5336, 0.7807], ["O", "4e", 0.5026, 0.7405, 0.2206]], "relaxed_in": "r²SCAN", "starting_structure": "a measured one from the Crystallography Open Database"}, "values": {"band_gap_in_HLE17_in_eV": 1.81, "excess_of_the_least_direct_gap_over_the_band_gap_in_HLE17_in_eV": 0}, "notes_on_the_results": {"notes": ["Band gap in HLE17, by VASP, on the structure that r²SCAN gave: 1.81 eV, direct, at Γ.", "Band gap in r²SCAN itself, by our DFT code in the ground state: 2.04 eV, direct, at Γ."]}, "run_times": {"this_calculation": ["VASP, HLE17 ground state and band-edge search (32 atoms, 3×3×3 k-mesh): 10 min on 16 vCPUs (AMD EPYC)."]}}